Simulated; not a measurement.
{"series": "CH2N* → HCN* + H*, on the clean faces of conductors", "what_changes": "the face", "about": "These values are gathered from the members' own records, and the series may have further members that aren't given here. A pair of members is compared in the methods that have both. The methods disagree on it if two put it in opposite orders, each by more than any stated margin, and it's otherwise too close to tell if one is within that margin. Signs are counted likewise. A percentage is null where the mean size is within the margin. Agreement between methods doesn't show that they're right.", "quantities": [{"quantity": "the reaction's energy, in eV", "methods_and_checks": ["Plane-wave PAW DFT. rev-vdW-DF2 made the structures and vibrations, from starts that learned potentials proposed, and r²SCAN+rVV10, optB88-vdW and RPBE are single points on those structures. optB88-vdW is close kin to rev-vdW-DF2, so their agreement shows little, and RPBE has no dispersion, so it binds large fragments too weakly. A star marks what is adsorbed. Each fragment is alone in its cell on a clean face, where a film that grows is crowded and rough. Energies are electronic, with no zero-point energy unless they say so. Against 9 binding energies of H, O and small molecules on Ru, Rh and Ir, derived from measurements, the mean absolute error was 0.33 eV (29% of the mean size) in rev-vdW-DF2, 0.49 (43%) in r²SCAN+rVV10, 0.33 (29%) in optB88-vdW and 0.29 (25%) in RPBE. In rev-vdW-DF2, all of them were too strong. RPBE's error is mostly that of NH₃ and two alkanes, which it binds too weakly or not at all. In rev-vdW-DF2, 7 differences between them of over 0.2 eV (0.61 on average) were 25% off, and 100% had the right sign. So rev-vdW-DF2 missed our pass mark (0.2 eV and 25%, with differences under 50% off and 85% right in sign). Trends between faces are barely tested. No measured case had a halogen, a precursor or a large ligand, or was on Mo or a compound."], "members": [{"member": "Al₃Sc(111)", "rev-vdW-DF2": 0.25, "r²SCAN+rVV10": 0.11, "optB88-vdW": 0.2, "RPBE": 0.44}, {"member": "Al₃Ta(110)", "rev-vdW-DF2": 0.99, "r²SCAN+rVV10": 1.08, "optB88-vdW": 0.98, "RPBE": 0.98}, {"member": "Al₃Ti(110)", "rev-vdW-DF2": 0.63, "r²SCAN+rVV10": 0.74, "optB88-vdW": 0.61, "RPBE": 0.87}, {"member": "C49-TiSi₂(021)", "rev-vdW-DF2": 0.21, "r²SCAN+rVV10": 0.2, "optB88-vdW": 0.21, "RPBE": 0.28}, {"member": "C54-TiSi₂(111)", "rev-vdW-DF2": 0.12, "r²SCAN+rVV10": 0.15, "optB88-vdW": 0.05, "RPBE": 0.32}, {"member": "C54-TiSi₂(131)", "note": "HCN* moves an atom of the slab by 0.87 Å, so it doesn't simply lie on the face as that was cut.", "rev-vdW-DF2": 0.72, "r²SCAN+rVV10": 0.83, "optB88-vdW": 0.68, "RPBE": 0.81}, {"member": "Co(0001)", "rev-vdW-DF2": -0.21, "r²SCAN+rVV10": -0.38, "optB88-vdW": -0.11, "RPBE": -0.08}, {"member": "CoAl(110)", "rev-vdW-DF2": -0.34, "r²SCAN+rVV10": -0.55, "optB88-vdW": -0.25, "RPBE": -0.25}, {"member": "CoSi(100)", "rev-vdW-DF2": 0.52, "r²SCAN+rVV10": 0.46, "optB88-vdW": 0.56, "RPBE": 0.44}, {"member": "CoSi₂(110)", "rev-vdW-DF2": 0.41, "r²SCAN+rVV10": 0.16, "optB88-vdW": 0.5, "RPBE": 0.56}, {"member": "CoSi₂(111)", "rev-vdW-DF2": 0.21, "r²SCAN+rVV10": 0.04, "optB88-vdW": 0.28, "RPBE": 0.32}, {"member": "CsCl-type RuSi(110)", "rev-vdW-DF2": 1.11, "r²SCAN+rVV10": 1.23, "optB88-vdW": 1.06, "RPBE": 0.8}, {"member": "Cu(111)", "rev-vdW-DF2": 0.57, "r²SCAN+rVV10": 0.59, "optB88-vdW": 0.57, "RPBE": 0.43}, {"member": "D0₂₃-ZrAl₃(110)", "rev-vdW-DF2": 0.66, "r²SCAN+rVV10": 0.75, "optB88-vdW": 0.66, "RPBE": 0.7}, {"member": "HfN(100)", "rev-vdW-DF2": -0.11, "r²SCAN+rVV10": -0.42, "optB88-vdW": -0.23, "RPBE": 0.05}, {"member": "HfSi(210)", "rev-vdW-DF2": 0.64, "r²SCAN+rVV10": 0.63, "optB88-vdW": 0.73, "RPBE": 0.77}, {"member": "Ir(111)", "rev-vdW-DF2": 0.27, "r²SCAN+rVV10": 0.24, "optB88-vdW": 0.3, "RPBE": 0.27}, {"member": "IrAl(110)", "rev-vdW-DF2": 0.3, "r²SCAN+rVV10": 0.17, "optB88-vdW": 0.41, "RPBE": 0.29}, {"member": "IrSi(011)", "rev-vdW-DF2": 0.03, "r²SCAN+rVV10": -0.18, "optB88-vdW": 0.24, "RPBE": 0.29}, {"member": "MnP-type RhSi(011)", "rev-vdW-DF2": 0.3, "r²SCAN+rVV10": 0.27, "optB88-vdW": 0.35, "RPBE": 0.48}, {"member": "Mo(110)", "rev-vdW-DF2": -0.71, "r²SCAN+rVV10": -0.86, "optB88-vdW": -0.62, "RPBE": -0.59}, {"member": "Mo(111)", "rev-vdW-DF2": -0.44, "r²SCAN+rVV10": -0.58, "optB88-vdW": -0.34, "RPBE": -0.31}, {"member": "Mo(321)", "rev-vdW-DF2": -0.39, "r²SCAN+rVV10": -0.5, "optB88-vdW": -0.4, "RPBE": -0.55}, {"member": "Mo₃Si(110)", "rev-vdW-DF2": 0.6, "r²SCAN+rVV10": 0.6, "optB88-vdW": 0.71, "RPBE": 0.82}, {"member": "Mo₅Si₃(110)", "rev-vdW-DF2": 0.43, "r²SCAN+rVV10": 0.41, "optB88-vdW": 0.46, "RPBE": 0.45}, {"member": "NbSi₂(10-12)", "note": "CH2N* moves an atom of the slab by 0.77 Å, so it doesn't simply lie on the face as that was cut.", "rev-vdW-DF2": 0.07, "r²SCAN+rVV10": -0.01, "optB88-vdW": 0.11, "RPBE": 0.1}, {"member": "Ni(111)", "rev-vdW-DF2": -0.11, "r²SCAN+rVV10": -0.13, "optB88-vdW": -0.01, "RPBE": 0.04}, {"member": "NiAl(100)", "rev-vdW-DF2": -0.22, "r²SCAN+rVV10": -0.22, "optB88-vdW": -0.27, "RPBE": -0.11}, {"member": "NiAl(110)", "rev-vdW-DF2": 0.47, "r²SCAN+rVV10": 0.29, "optB88-vdW": 0.56, "RPBE": 0.59}, {"member": "NiSi(010)", "rev-vdW-DF2": 0.09, "r²SCAN+rVV10": -0.03, "optB88-vdW": 0.07, "RPBE": 0.02}, {"member": "NiSi(111)", "rev-vdW-DF2": -0.06, "r²SCAN+rVV10": -0.13, "optB88-vdW": -0.04, "RPBE": 0.08}, {"member": "NiSi₂(111)", "rev-vdW-DF2": 0.51, "r²SCAN+rVV10": 0.54, "optB88-vdW": 0.48, "RPBE": 0.6}, {"member": "Ni₂Al₃(10-11)", "rev-vdW-DF2": 0.16, "r²SCAN+rVV10": 0.2, "optB88-vdW": 0.07, "RPBE": 0.24}, {"member": "Pt(111)", "rev-vdW-DF2": 0.18, "r²SCAN+rVV10": 0.23, "optB88-vdW": 0.15, "RPBE": 0.01}, {"member": "PtSi(011)", "rev-vdW-DF2": 0.12, "r²SCAN+rVV10": 0.0, "optB88-vdW": 0.15, "RPBE": 0.12}, {"member": "Rh(111)", "rev-vdW-DF2": 0.14, "r²SCAN+rVV10": 0.07, "optB88-vdW": 0.2, "RPBE": 0.16}, {"member": "RhAl(110)", "rev-vdW-DF2": 0.23, "r²SCAN+rVV10": 0.12, "optB88-vdW": 0.34, "RPBE": 0.28}, {"member": "Ru(0001)", "rev-vdW-DF2": 0.12, "r²SCAN+rVV10": 0.05, "optB88-vdW": 0.24, "RPBE": 0.23}, {"member": "Ru(10-11)", "rev-vdW-DF2": -0.27, "r²SCAN+rVV10": -0.34, "optB88-vdW": -0.19, "RPBE": -0.14}, {"member": "Ru(10-15)", "rev-vdW-DF2": -0.49, "r²SCAN+rVV10": -0.55, "optB88-vdW": -0.46, "RPBE": -0.49}, {"member": "RuAl(100)", "rev-vdW-DF2": 0.33, "r²SCAN+rVV10": 0.33, "optB88-vdW": 0.36, "RPBE": 0.64}, {"member": "RuAl(110)", "rev-vdW-DF2": -0.28, "r²SCAN+rVV10": -0.47, "optB88-vdW": -0.18, "RPBE": -0.22}, {"member": "ScSi(010)", "rev-vdW-DF2": 0.19, "r²SCAN+rVV10": 0.18, "optB88-vdW": 0.11, "RPBE": 0.17}, {"member": "TaSi₂(10-12)", "note": "CH2N* moves an atom of the slab by 0.82 Å, so it doesn't simply lie on the face as that was cut.", "rev-vdW-DF2": 0.28, "r²SCAN+rVV10": 0.2, "optB88-vdW": 0.33, "RPBE": 0.32}, {"member": "TiN(100)", "rev-vdW-DF2": 0.97, "r²SCAN+rVV10": 0.81, "optB88-vdW": 0.9, "RPBE": 1.15}, {"member": "TiSi(210)", "rev-vdW-DF2": 0.5, "r²SCAN+rVV10": 0.51, "optB88-vdW": 0.59, "RPBE": 0.67}, {"member": "Ti₅Si₃(0001)", "note": "CH2N* has no spin in r²SCAN+rVV10, which would make the slab a stronger magnet. Its energy includes rev-vdW-DF2's change with spin less the clean slab's, of -0.01 eV. CH2N* had the program's warning on its electronic state: unconfirmed state. HCN* has no spin in r²SCAN+rVV10, which would make the slab a stronger magnet. Its energy includes rev-vdW-DF2's change with spin less the clean slab's, of -0.01 eV. HCN* had the program's warning on its electronic state: unconfirmed state. H* has no spin in r²SCAN+rVV10, which would make the slab a stronger magnet. Its energy includes rev-vdW-DF2's change with spin less the clean slab's, of -0.03 eV. H* had the program's warning on its electronic state: changed order, unconfirmed state.", "rev-vdW-DF2": -1.67, "r²SCAN+rVV10": -1.76, "optB88-vdW": -1.59, "RPBE": -1.45}, {"member": "W(110)", "rev-vdW-DF2": -0.84, "r²SCAN+rVV10": -1.12, "optB88-vdW": -0.72, "RPBE": -0.79}, {"member": "ZrSi₂(021)", "rev-vdW-DF2": 0.22, "r²SCAN+rVV10": 0.09, "optB88-vdW": 0.2, "RPBE": 0.31}, {"member": "hexagonal MoSi₂(10-11)", "rev-vdW-DF2": -0.18, "r²SCAN+rVV10": -0.24, "optB88-vdW": -0.16, "RPBE": -0.08}, {"member": "tetragonal MoSi₂(110)", "rev-vdW-DF2": 0.31, "r²SCAN+rVV10": 0.33, "optB88-vdW": 0.31, "RPBE": 0.35}, {"member": "tetragonal MoSi₂(112)", "note": "HCN* moves distant atoms of the slab by up to 0.58 Å, so its energy may include a change of the face itself.", "rev-vdW-DF2": 0.04, "r²SCAN+rVV10": -0.01, "optB88-vdW": 0.06, "RPBE": 0.11}, {"member": "tetragonal WSi₂(112)", "note": "HCN* moves distant atoms of the slab by up to 0.54 Å, so its energy may include a change of the face itself.", "rev-vdW-DF2": 0.19, "r²SCAN+rVV10": 0.14, "optB88-vdW": 0.23, "RPBE": 0.27}, {"member": "β-Mo₂N(001)", "rev-vdW-DF2": 0.01, "r²SCAN+rVV10": 0.03, "optB88-vdW": 0.1, "RPBE": 0.17}, {"member": "γ-TiAl(110)", "rev-vdW-DF2": -0.19, "r²SCAN+rVV10": -0.18, "optB88-vdW": -0.16, "RPBE": -0.01}, {"member": "δ-Ni₂Si(100)", "rev-vdW-DF2": 0.24, "r²SCAN+rVV10": 0.18, "optB88-vdW": 0.34, "RPBE": 0.32}, {"member": "ε-TaN(10-11)", "rev-vdW-DF2": -0.72, "r²SCAN+rVV10": -0.77, "optB88-vdW": -0.73, "RPBE": -0.68}, {"member": "η₂-CuAl(001)", "rev-vdW-DF2": 0.61, "r²SCAN+rVV10": 0.72, "optB88-vdW": 0.51, "RPBE": 0.66}, {"member": "θ-CuAl₂(001)", "note": "HCN* moves distant atoms of the slab by up to 0.57 Å, so its energy may include a change of the face itself.", "rev-vdW-DF2": 0.9, "r²SCAN+rVV10": 1.16, "optB88-vdW": 0.76, "RPBE": 0.92}, {"member": "θ-CuAl₂(101)", "rev-vdW-DF2": 0.42, "r²SCAN+rVV10": 0.42, "optB88-vdW": 0.47, "RPBE": 0.37}], "agreement": {"margin": 0.05, "all methods but RPBE": {"on_each_member's_sign": {"agree": 49, "disagree": 1, "too_close_to_tell": 10}, "on_each_pair's_order": {"agree": 1477, "disagree": 70, "too_close_to_tell": 223}}, "all methods": {"on_each_member's_sign": {"agree": 46, "disagree": 2, "too_close_to_tell": 12}, "on_each_pair's_order": {"agree": 1409, "disagree": 114, "too_close_to_tell": 247}}, "r²SCAN+rVV10 against rev-vdW-DF2": {"on_each_member's_sign": {"agree": 52, "disagree": 0, "too_close_to_tell": 8}, "on_each_pair's_order": {"agree": 1552, "disagree": 20, "too_close_to_tell": 198}, "mean_difference": -0.0535, "mean_absolute_difference_as_percent_of_the_mean_size": 23.2, "mean_absolute_difference_in_changes_between_members_as_percent_of_their_mean_size": 22.9}, "optB88-vdW against rev-vdW-DF2": {"on_each_member's_sign": {"agree": 54, "disagree": 0, "too_close_to_tell": 6}, "on_each_pair's_order": {"agree": 1554, "disagree": 13, "too_close_to_tell": 203}, "mean_difference": 0.0283, "mean_absolute_difference_as_percent_of_the_mean_size": 15.8, "mean_absolute_difference_in_changes_between_members_as_percent_of_their_mean_size": 15.3}, "RPBE against rev-vdW-DF2": {"on_each_member's_sign": {"agree": 51, "disagree": 1, "too_close_to_tell": 8}, "on_each_pair's_order": {"agree": 1515, "disagree": 38, "too_close_to_tell": 217}, "mean_difference": 0.0747, "mean_absolute_difference_as_percent_of_the_mean_size": 27.7, "mean_absolute_difference_in_changes_between_members_as_percent_of_their_mean_size": 23.0}}}, {"quantity": "the barrier, as the rise from the reactants to the highest of them, the top and the products, in eV", "methods_and_checks": ["Plane-wave PAW DFT. rev-vdW-DF2 made the structures and vibrations, from starts that learned potentials proposed, and r²SCAN+rVV10, optB88-vdW and RPBE are single points on those structures. optB88-vdW is close kin to rev-vdW-DF2, so their agreement shows little, and RPBE has no dispersion, so it binds large fragments too weakly. A star marks what is adsorbed. Each fragment is alone in its cell on a clean face, where a film that grows is crowded and rough. Energies are electronic, with no zero-point energy unless they say so. Against 15 barriers of small molecules on Ru, Rh, Ir and NiAl, derived from measurements (three are those of functionals that match molecular beams, one of them RPBE), the mean absolute error was 0.41 eV (46% of the mean size) in rev-vdW-DF2, 0.50 (55%) in r²SCAN+rVV10, 0.35 (39%) in optB88-vdW and 0.16 (18%) in RPBE. On average rev-vdW-DF2 put the 7 from the gas 0.56 eV (77%) too low, the 5 splittings on the surface 0.29 eV (31%) too low and the 3 recombinations 0.28 eV (22%) too high. In rev-vdW-DF2, 29 differences between them of over 0.2 eV (0.87 on average) were 58% off, and 86% had the right sign. So rev-vdW-DF2 missed our pass mark (0.2 eV and 25%, with differences under 50% off and 85% right in sign). RPBE met it. Trends between faces are barely tested. No measured case had a halogen, a precursor or a large ligand, or was on Mo or a silicide."], "members": [{"member": "Al₃Sc(111)", "rev-vdW-DF2": 1.0, "r²SCAN+rVV10": 1.0, "optB88-vdW": 1.02, "RPBE": 1.08}, {"member": "Al₃Ta(110)", "note": "The minimum just after the top lies 0.34 eV below the products apart, so the way back from there is that much higher.", "rev-vdW-DF2": 1.56, "r²SCAN+rVV10": 1.69, "optB88-vdW": 1.58, "RPBE": 1.58}, {"member": "Al₃Ti(110)", "rev-vdW-DF2": 1.15, "r²SCAN+rVV10": 1.26, "optB88-vdW": 1.16, "RPBE": 1.36}, {"member": "C49-TiSi₂(021)", "rev-vdW-DF2": 0.83, "r²SCAN+rVV10": 0.9, "optB88-vdW": 0.86, "RPBE": 0.91}, {"member": "C54-TiSi₂(111)", "rev-vdW-DF2": 0.55, "r²SCAN+rVV10": 0.61, "optB88-vdW": 0.54, "RPBE": 0.75}, {"member": "C54-TiSi₂(131)", "note": "HCN* moves an atom of the slab by 0.87 Å, so it doesn't simply lie on the face as that was cut.", "rev-vdW-DF2": 1.16, "r²SCAN+rVV10": 1.28, "optB88-vdW": 1.2, "RPBE": 1.25}, {"member": "Co(0001)", "rev-vdW-DF2": 0.81, "r²SCAN+rVV10": 0.88, "optB88-vdW": 0.9, "RPBE": 0.93}, {"member": "CoAl(110)", "note": "The top has a moment, but r²SCAN+rVV10 would make the whole slab a magnet. So that method ran without spin, and its energy includes rev-vdW-DF2's change with spin, of -0.01 eV. The top has a moment in RPBE that differs from rev-vdW-DF2's by over 2 μB, so that energy may include the slab's own magnetism.", "rev-vdW-DF2": 0.89, "r²SCAN+rVV10": 0.84, "optB88-vdW": 0.97, "RPBE": 0.84}, {"member": "CoSi(100)", "rev-vdW-DF2": 0.99, "r²SCAN+rVV10": 1.12, "optB88-vdW": 1.01, "RPBE": 0.89}, {"member": "CoSi₂(110)", "rev-vdW-DF2": 1.13, "r²SCAN+rVV10": 1.13, "optB88-vdW": 1.18, "RPBE": 1.18}, {"member": "CoSi₂(111)", "rev-vdW-DF2": 1.2, "r²SCAN+rVV10": 1.08, "optB88-vdW": 1.29, "RPBE": 1.31}, {"member": "CsCl-type RuSi(110)", "rev-vdW-DF2": 1.48, "r²SCAN+rVV10": 1.56, "optB88-vdW": 1.52, "RPBE": 1.45}, {"member": "Cu(111)", "rev-vdW-DF2": 1.21, "r²SCAN+rVV10": 1.21, "optB88-vdW": 1.23, "RPBE": 1.19}, {"member": "D0₂₃-ZrAl₃(110)", "rev-vdW-DF2": 1.21, "r²SCAN+rVV10": 1.29, "optB88-vdW": 1.23, "RPBE": 1.38}, {"member": "HfN(100)", "rev-vdW-DF2": 0.59, "r²SCAN+rVV10": 0.38, "optB88-vdW": 0.55, "RPBE": 0.89}, {"member": "HfSi(210)", "rev-vdW-DF2": 1.17, "r²SCAN+rVV10": 1.28, "optB88-vdW": 1.21, "RPBE": 1.21}, {"member": "Ir(111)", "note": "The saddle's mode hardly changes the reacting C–H distance, so it's mainly another motion, such as a turn, a slide or an approach to the slab.", "rev-vdW-DF2": 1.03, "r²SCAN+rVV10": 1.05, "optB88-vdW": 1.06, "RPBE": 1.01}, {"member": "IrAl(110)", "rev-vdW-DF2": 1.19, "r²SCAN+rVV10": 1.21, "optB88-vdW": 1.25, "RPBE": 1.16}, {"member": "IrSi(011)", "rev-vdW-DF2": 1.07, "r²SCAN+rVV10": 1.12, "optB88-vdW": 1.23, "RPBE": 1.43}, {"member": "MnP-type RhSi(011)", "rev-vdW-DF2": 0.89, "r²SCAN+rVV10": 0.92, "optB88-vdW": 1.03, "RPBE": 1.13}, {"member": "Mo(110)", "rev-vdW-DF2": 0.38, "r²SCAN+rVV10": 0.31, "optB88-vdW": 0.48, "RPBE": 0.49}, {"member": "Mo(111)", "rev-vdW-DF2": 0.49, "r²SCAN+rVV10": 0.47, "optB88-vdW": 0.58, "RPBE": 0.61}, {"member": "Mo(321)", "rev-vdW-DF2": 0.65, "r²SCAN+rVV10": 0.7, "optB88-vdW": 0.72, "RPBE": 0.71}, {"member": "Mo₃Si(110)", "rev-vdW-DF2": 1.15, "r²SCAN+rVV10": 1.17, "optB88-vdW": 1.25, "RPBE": 1.22}, {"member": "Mo₅Si₃(110)", "rev-vdW-DF2": 1.13, "r²SCAN+rVV10": 1.15, "optB88-vdW": 1.18, "RPBE": 1.15}, {"member": "NbSi₂(10-12)", "note": "CH2N* moves an atom of the slab by 0.77 Å, so it doesn't simply lie on the face as that was cut.", "rev-vdW-DF2": 1.3, "r²SCAN+rVV10": 1.32, "optB88-vdW": 1.39, "RPBE": 1.21}, {"member": "Ni(111)", "rev-vdW-DF2": 0.87, "r²SCAN+rVV10": 0.87, "optB88-vdW": 0.98, "RPBE": 0.99}, {"member": "NiAl(100)", "rev-vdW-DF2": 0.68, "r²SCAN+rVV10": 0.67, "optB88-vdW": 0.67, "RPBE": 0.72}, {"member": "NiAl(110)", "rev-vdW-DF2": 1.26, "r²SCAN+rVV10": 1.22, "optB88-vdW": 1.32, "RPBE": 1.44}, {"member": "NiSi(010)", "rev-vdW-DF2": 1.05, "r²SCAN+rVV10": 1.07, "optB88-vdW": 1.07, "RPBE": 1.01}, {"member": "NiSi(111)", "rev-vdW-DF2": 1.41, "r²SCAN+rVV10": 1.5, "optB88-vdW": 1.43, "RPBE": 1.39}, {"member": "NiSi₂(111)", "rev-vdW-DF2": 1.25, "r²SCAN+rVV10": 1.3, "optB88-vdW": 1.26, "RPBE": 1.34}, {"member": "Ni₂Al₃(10-11)", "rev-vdW-DF2": 1.25, "r²SCAN+rVV10": 1.31, "optB88-vdW": 1.22, "RPBE": 1.31}, {"member": "Pt(111)", "rev-vdW-DF2": 1.16, "r²SCAN+rVV10": 1.2, "optB88-vdW": 1.2, "RPBE": 1.11}, {"member": "PtSi(011)", "rev-vdW-DF2": 1.08, "r²SCAN+rVV10": 1.09, "optB88-vdW": 1.12, "RPBE": 1.12}, {"member": "Rh(111)", "rev-vdW-DF2": 0.87, "r²SCAN+rVV10": 0.84, "optB88-vdW": 0.93, "RPBE": 0.86}, {"member": "RhAl(110)", "rev-vdW-DF2": 1.1, "r²SCAN+rVV10": 1.11, "optB88-vdW": 1.16, "RPBE": 1.09}, {"member": "Ru(0001)", "rev-vdW-DF2": 0.99, "r²SCAN+rVV10": 0.99, "optB88-vdW": 1.05, "RPBE": 0.99}, {"member": "Ru(10-11)", "rev-vdW-DF2": 0.42, "r²SCAN+rVV10": 0.4, "optB88-vdW": 0.5, "RPBE": 0.54}, {"member": "Ru(10-15)", "rev-vdW-DF2": 0.25, "r²SCAN+rVV10": 0.25, "optB88-vdW": 0.29, "RPBE": 0.27}, {"member": "RuAl(100)", "r²SCAN+rVV10": 1.78, "optB88-vdW": 1.83, "RPBE": 2.04}, {"member": "RuAl(110)", "rev-vdW-DF2": 0.79, "r²SCAN+rVV10": 0.7, "optB88-vdW": 0.89, "RPBE": 0.82}, {"member": "ScSi(010)", "rev-vdW-DF2": 0.78, "r²SCAN+rVV10": 0.86, "optB88-vdW": 0.78, "RPBE": 0.87}, {"member": "TaSi₂(10-12)", "note": "CH2N* moves an atom of the slab by 0.82 Å, so it doesn't simply lie on the face as that was cut. The top moves an atom of the slab by 0.84 Å, so it doesn't simply lie on the face as that was cut.", "rev-vdW-DF2": 1.49, "r²SCAN+rVV10": 1.59, "optB88-vdW": 1.5, "RPBE": 1.52}, {"member": "TiN(100)", "rev-vdW-DF2": 0.97, "r²SCAN+rVV10": 0.92, "optB88-vdW": 0.9, "RPBE": 1.15}, {"member": "TiSi(210)", "rev-vdW-DF2": 1.3, "r²SCAN+rVV10": 1.4, "optB88-vdW": 1.4, "RPBE": 1.41}, {"member": "Ti₅Si₃(0001)", "note": "CH2N* has no spin in r²SCAN+rVV10, which would make the slab a stronger magnet. Its energy includes rev-vdW-DF2's change with spin less the clean slab's, of -0.01 eV. CH2N* had the program's warning on its electronic state: unconfirmed state. HCN* has no spin in r²SCAN+rVV10, which would make the slab a stronger magnet. Its energy includes rev-vdW-DF2's change with spin less the clean slab's, of -0.01 eV. HCN* had the program's warning on its electronic state: unconfirmed state. H* has no spin in r²SCAN+rVV10, which would make the slab a stronger magnet. Its energy includes rev-vdW-DF2's change with spin less the clean slab's, of -0.03 eV. H* had the program's warning on its electronic state: changed order, unconfirmed state. The top has no spin in r²SCAN+rVV10, which would make the slab a stronger magnet. Its energy includes rev-vdW-DF2's change with spin less the clean slab's, of -0.01 eV. The top had the program's warning on its electronic state: unconfirmed state.", "rev-vdW-DF2": 0.42, "r²SCAN+rVV10": 0.48, "optB88-vdW": 0.49, "RPBE": 0.59}, {"member": "W(110)", "rev-vdW-DF2": 0.38, "r²SCAN+rVV10": 0.27, "optB88-vdW": 0.49, "RPBE": 0.45}, {"member": "ZrSi₂(021)", "rev-vdW-DF2": 1.17, "r²SCAN+rVV10": 1.14, "optB88-vdW": 1.18, "RPBE": 1.27}, {"member": "hexagonal MoSi₂(10-11)", "rev-vdW-DF2": 0.77, "r²SCAN+rVV10": 0.82, "optB88-vdW": 0.85, "RPBE": 0.85}, {"member": "tetragonal MoSi₂(110)", "rev-vdW-DF2": 1.03, "r²SCAN+rVV10": 1.05, "optB88-vdW": 1.09, "RPBE": 1.06}, {"member": "tetragonal MoSi₂(112)", "note": "HCN* moves distant atoms of the slab by up to 0.58 Å, so its energy may include a change of the face itself. ", "rev-vdW-DF2": 1.27, "r²SCAN+rVV10": 1.38, "optB88-vdW": 1.32, "RPBE": 1.4}, {"member": "tetragonal WSi₂(112)", "note": "HCN* moves distant atoms of the slab by up to 0.54 Å, so its energy may include a change of the face itself. ", "rev-vdW-DF2": 1.31, "r²SCAN+rVV10": 1.43, "optB88-vdW": 1.37, "RPBE": 1.45}, {"member": "β-Mo₂N(001)", "rev-vdW-DF2": 0.44, "r²SCAN+rVV10": 0.43, "optB88-vdW": 0.48, "RPBE": 0.53}, {"member": "γ-TiAl(110)", "rev-vdW-DF2": 0.61, "r²SCAN+rVV10": 0.65, "optB88-vdW": 0.66, "RPBE": 0.76}, {"member": "δ-Ni₂Si(100)", "rev-vdW-DF2": 0.72, "r²SCAN+rVV10": 0.7, "optB88-vdW": 0.84, "RPBE": 0.78}, {"member": "ε-TaN(10-11)", "rev-vdW-DF2": 0.63, "r²SCAN+rVV10": 0.68, "optB88-vdW": 0.6, "RPBE": 0.64}, {"member": "η₂-CuAl(001)", "rev-vdW-DF2": 1.25, "r²SCAN+rVV10": 1.42, "optB88-vdW": 1.23, "RPBE": 1.38}, {"member": "θ-CuAl₂(001)", "note": "HCN* moves distant atoms of the slab by up to 0.57 Å, so its energy may include a change of the face itself. The top moves an atom of the slab by 0.85 Å, so it doesn't simply lie on the face as that was cut.", "rev-vdW-DF2": 1.29, "r²SCAN+rVV10": 1.4, "optB88-vdW": 1.21, "RPBE": 1.33}, {"member": "θ-CuAl₂(101)", "rev-vdW-DF2": 1.08, "r²SCAN+rVV10": 1.2, "optB88-vdW": 1.16, "RPBE": 1.04}]}]}